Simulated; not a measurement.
{"formula": "SrAgScS3", "space_group": "P2_1/m", "property": "refractive index and optical absorption", "method": {"name": "r²SCAN by independent particles, moved to HSE06's gap, without excitons, local fields, phonons or spin–orbit coupling", "program": "dft", "known_error": "In our tests on 54 crystals with direct gaps over 1.2 eV, it missed the refractive index measured below the gap by 3% on average, while Abbe numbers were about a quarter too high, and absorption near the edge was often only half the measured."}, "notes": ["The onsets share the error of HSE06's gap. In our tests on 80 compounds of Cu or Ag, HSE06 missed the measured gap by 0.35 eV on average, and was usually too narrow.", "Coordinates of k are in the reciprocal axes of the conventional cell.", "The remaining notes are on the crystal's structure and ground state.", "r²SCAN puts Cu's and Ag's filled d levels too high, so such a compound's gap is typically 0.6 to 1.1 eV too narrow, and can close."], "caution": "Some of these results are doubtful; see the notes after them.", "values": {"refractive_index_at_long_wavelengths": 2.5, "electronic_permittivity": 6.26, "refractive_index_at_589_nm": 2.71, "refractive_index_at_589_nm_by_polarisation": {"at 34° from a": 2.65, "along b": 2.73, "at 50° from c": 2.76}, "birefringence_at_long_wavelengths": 0.063, "birefringence_at_589_nm": 0.108, "abbe_number": null, "onset_of_direct_absorption_at_1_per_μm_eV": 2.44, "onset_above_band_gap_eV": 0.82, "onset_of_direct_absorption_at_10_per_μm_eV": 3.33, "direct_absorption_at_589_nm_per_μm": 0.34, "efficiency_of_an_ideal_solar_cell_0.5_μm_thick_by_direct_absorption_percent": 10.9}, "structure": {"cell": {"a": 7.842, "b": 3.927, "c": 8.855, "beta": 106.18}, "sites": [["Ag", "2e", 0.1014, 0.25, 0.091], ["Sr", "2e", 0.2164, 0.25, 0.7491], ["Sc", "2e", 0.6764, 0.25, 0.6573], ["S", "2e", 0.1045, 0.25, 0.3717], ["S", "2e", 0.5519, 0.25, 0.3556], ["S", "2e", 0.7226, 0.25, 0.9664]], "relaxed_in": "r²SCAN", "starting_structure": "a calculated one from the Alexandria database"}, "ground_state": {"method": "r²SCAN", "program": "dft", "energy_above_hull_meV_per_atom": 45, "magnetic_order": "none"}, "notes_on_the_results": {"notes": ["Every transition is moved up by 0.64 eV, which makes the least direct gap 1.73 eV, as in HSE06. The band gap in HSE06 is 1.62 eV, and without phonons nothing is absorbed between the two.", "The transition across r²SCAN's least direct gap, at the zone-boundary point k = (0, 0, 0.5), is forbidden or nearly so: its Kane energy 2|p|²/m is under 0.01 eV. The first transition at that point whose mean Kane energy is 1 eV or more lies 1.94 eV higher.", "Direct absorption that is under 1 per μm, but can still matter in a thick piece, begins at the least direct gap of 1.73 eV.", "Some polarisation reaches 1 per μm at 2.14 eV, and at 2.70 eV all of them do, a spread of 0.56 eV. The first polarisation lies along b and the last at 15° from c, 90° apart. In between, the strongest absorption falls back to 1.1 per μm, at 2.34 eV.", "Up to 9 eV, the mean ε₂, smoothed, has peaks of 7.8 at 4.0 eV and 7.1 at 5.7 eV.", "Light of 589 nm lies above the direct gap, so the index there is the real part of a complex one, which we haven't tested and which can change fast with the wavelength. The mean index rises by 0.1904 from 656 to 486 nm, for an Abbe number of 9.0, which doesn't count, since the crystal absorbs at or near those wavelengths.", "Sunlight (AM1.5G) offers 24.9 mA/cm² above the band gap of 1.62 eV, of which a film 500 nm thick on a mirror, with no reflection at its front, absorbs 9.1 by direct transitions. With only the radiative loss of a perfect absorber with that gap, a film's efficiency would be 10.9%."]}, "run_times": {"this_property": ["HSE06 single point with band energies (12 atoms, 70 k-points, bands at 2 k-points): 28 s on 16 vCPUs (AMD EPYC).", "r²SCAN single point with independent-particle optics, 2 runs (12 atoms, 72 k-points): 23 s (1 k-point for the optics, 38 empty bands) and 9.0 min (70 empty bands) on 4 vCPUs (AMD EPYC).", "Together these used 45 vCPU-minutes."]}}